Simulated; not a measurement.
{"material": "Cu(111) on Ni₂Si(100) (Co₂Si structure)", "family": "metal films on silicides and a germanide", "design": {"metal": "Cu(111)", "substrate": "Ni2Si(100)"}, "interface": "Cu(111) on Ni₂Si(100) (Co₂Si structure)", "metal_structure": "fcc", "model": "A clean film on a clean face, at 0 K. It is strained to a common cell with at least six of its atoms to a layer, and never to a smaller one or a multiple of that, even where the two lattices match, so it usually meets the face at many different sites. The work of adhesion is the work to part them, or twice the metal's surface energy if that is less. The contact angle follows from it by the Young–Dupré equation.", "method": "r²SCAN+rVV10 with PAW at 450 eV, in the DFT code. The learned potential PET-MAD searched for the face's reconstruction and the film's placing, and DFT relaxed the lowest that it found, with the ceramic's lower half held and the film's outer layers rigid. There is no dipole correction. Each material's crystal and surface energy, and an insulator's band edges, were calculated once beforehand, and aren't among this design's timed runs.", "check_against_measurements": {"summary": "No measurement of wetting was found for these crystals, so the values are unchecked. On insulating oxides and halides, the same method's changes were 0.73 J/m² off, against 0.84 for predicting none.", "properties": {}}, "work_of_adhesion_J_per_m2": 3.36, "work_to_part_J_per_m2": 3.36, "work_to_part_before_sides_relax_J_per_m2": 3.85, "work_to_part_by_PET_MAD_J_per_m2": 2.8, "given_back_as_sides_relax_J_per_m2": {"film": 0.35, "ceramic": 0.14}, "contact_angle_degrees": 36, "metal_surface_energy_J_per_m2": 1.85, "ceramic_surface_energy_mean_of_both_faces_J_per_m2": 2.29, "first_layer_above_highest_ceramic_atom_angstrom": 1.63, "first_layer_to_nearest_ceramic_atom": {"Cu–Ni": {"least_angstrom": 2.3, "mean_angstrom": 2.45, "film_atoms": 9, "film_atoms_near_the_least": 9, "near_means_within_angstrom": 0.35}, "Cu–Si": {"least_angstrom": 2.46, "mean_angstrom": 2.57, "film_atoms": 9, "film_atoms_near_the_least": 8, "near_means_within_angstrom": 0.35}}, "in_the_top_angstrom_of_a_cell_of_the_bare_face": "2 Ni and 2 Si", "area_angstrom2": 51.7, "film_principal_strains": [0.0695, -0.0221], "angle_as_laid_between_film_shortest_in_plane_bond_and_face_shortest_repeat_degrees": 0.0, "k_mesh": [4, 4, 1], "crystals": ["Ni₂Si is indexed in Pnma, with a = 4.908 Å, b = 3.693 Å, c = 6.997 Å, as DFT relaxed it. It started from the Crystallography Open Database's entry 2310985, which PET-MAD relaxed first."], "structure_relaxed_by_PET_MAD": {"cell_angstrom": [[-7.386, 0.0, 0.0], [-3.693, -6.997, 0.0], [0.0, 0.0, 27.831]], "elements": ["Ni", "Ni", "Ni", "Ni", "Si", "Si", "Si", "Si", "Ni", "Ni", "Ni", "Ni", "Ni", "Ni", "Ni", "Ni", "Si", "Si", "Si", "Si", "Ni", "Ni", "Ni", "Ni", "Ni", "Ni", "Ni", "Ni", "Si", "Si", "Si", "Si", "Ni", "Ni", "Ni", "Ni", "Ni", "Ni", "Ni", "Ni", "Si", "Si", "Si", "Si", "Ni", "Ni", "Ni", "Ni", "Cu", "Cu", "Cu", "Cu", "Cu", "Cu", "Cu", "Cu", "Cu", "Cu", "Cu", "Cu", "Cu", "Cu", "Cu", "Cu", "Cu", "Cu", "Cu", "Cu", "Cu", "Cu", "Cu", "Cu", "Cu", "Cu", "Cu", "Cu", "Cu", "Cu", "Cu", "Cu", "Cu", "Cu", "Cu", "Cu"], "positions_angstrom": [[-6.466, -4.841, 5.5], [-2.773, -4.841, 5.5], [-6.466, -0.36, 6.156], [-2.772, -0.36, 6.156], [-6.465, -2.65, 6.143], [-2.772, -2.65, 6.143], [-4.619, -6.071, 6.118], [-8.312, -6.071, 6.118], [-4.619, -3.866, 6.807], [-8.312, -3.866, 6.807], [-4.619, -1.458, 7.31], [-0.926, -1.458, 7.31], [-6.465, -5.513, 7.817], [-10.158, -5.513, 7.817], [-6.464, -3.036, 8.434], [-2.771, -3.036, 8.434], [-6.465, -0.737, 8.528], [-2.772, -0.737, 8.528], [-4.617, -4.3, 9.004], [-8.31, -4.3, 9.004], [-4.618, -6.559, 9.233], [-8.312, -6.559, 9.233], [-4.616, -2.051, 9.813], [-8.31, -2.051, 9.813], [-6.466, -4.938, 10.31], [-2.772, -4.961, 10.28], [-6.465, -0.45, 10.854], [-2.772, -0.424, 10.753], [-6.464, -2.709, 11.115], [-2.77, -2.722, 11.036], [-4.624, -6.225, 11.512], [-8.306, -6.224, 11.512], [-4.61, -3.959, 11.748], [-8.32, -3.958, 11.753], [-4.507, -1.422, 12.208], [-1.04, -1.422, 12.206], [-6.467, -5.737, 12.796], [-10.16, -5.561, 12.748], [-6.464, -3.337, 13.337], [-2.774, -3.119, 13.297], [-6.466, -0.982, 13.466], [-2.773, -0.9, 14.037], [-4.537, -4.414, 14.108], [-8.391, -4.414, 14.107], [-4.528, -6.681, 14.116], [-8.406, -6.681, 14.119], [-4.694, -2.147, 14.482], [-8.24, -2.149, 14.478], [-13.857, -10.181, 15.992], [-12.642, -7.798, 16.306], [-15.101, -12.561, 16.245], [-11.361, -10.393, 16.338], [-10.163, -7.917, 15.967], [-12.613, -12.56, 16.246], [-16.359, -10.394, 16.336], [-15.071, -7.792, 16.311], [-17.548, -12.574, 15.474], [-15.067, -11.12, 18.261], [-13.864, -8.804, 18.236], [-16.342, -13.418, 18.268], [-12.662, -11.119, 18.262], [-11.392, -8.78, 18.222], [-13.865, -13.493, 18.202], [-17.556, -11.174, 18.297], [-16.337, -8.782, 18.22], [-18.779, -13.415, 18.274], [-16.327, -11.992, 20.275], [-15.096, -9.66, 20.275], [-13.865, -7.327, 20.275], [-13.865, -11.992, 20.275], [-12.634, -9.66, 20.275], [-11.403, -7.327, 20.275], [-11.403, -11.992, 20.275], [-10.172, -9.66, 20.275], [-8.941, -7.327, 20.275], [-13.865, -10.437, 22.331], [-12.634, -8.105, 22.331], [-15.096, -12.769, 22.331], [-11.403, -10.437, 22.331], [-10.172, -8.105, 22.331], [-12.634, -12.769, 22.331], [-16.327, -10.437, 22.331], [-15.096, -8.105, 22.331], [-17.558, -12.769, 22.331]]}, "structure_relaxed_by_DFT": {"cell_angstrom": [[-7.386, 0.0, 0.0], [-3.693, -6.997, 0.0], [0.0, 0.0, 27.831]], "elements": ["Ni", "Ni", "Ni", "Ni", "Si", "Si", "Si", "Si", "Ni", "Ni", "Ni", "Ni", "Ni", "Ni", "Ni", "Ni", "Si", "Si", "Si", "Si", "Ni", "Ni", "Ni", "Ni", "Ni", "Ni", "Ni", "Ni", "Si", "Si", "Si", "Si", "Ni", "Ni", "Ni", "Ni", "Ni", "Ni", "Ni", "Ni", "Si", "Si", "Si", "Si", "Ni", "Ni", "Ni", "Ni", "Cu", "Cu", "Cu", "Cu", "Cu", "Cu", "Cu", "Cu", "Cu", "Cu", "Cu", "Cu", "Cu", "Cu", "Cu", "Cu", "Cu", "Cu", "Cu", "Cu", "Cu", "Cu", "Cu", "Cu", "Cu", "Cu", "Cu", "Cu", "Cu", "Cu", "Cu", "Cu", "Cu", "Cu", "Cu", "Cu"], "positions_angstrom": [[-6.466, -4.841, 5.5], [-2.773, -4.841, 5.5], [-6.466, -0.36, 6.156], [-2.772, -0.36, 6.156], [-6.465, -2.65, 6.143], [-2.772, -2.65, 6.143], [-4.619, -6.071, 6.118], [-8.312, -6.071, 6.118], [-4.619, -3.866, 6.807], [-8.312, -3.866, 6.807], [-4.619, -1.458, 7.31], [-0.926, -1.458, 7.31], [-6.465, -5.513, 7.817], [-10.158, -5.513, 7.817], [-6.464, -3.036, 8.434], [-2.771, -3.036, 8.434], [-6.465, -0.737, 8.528], [-2.772, -0.737, 8.528], [-4.617, -4.3, 9.004], [-8.31, -4.3, 9.004], [-4.618, -6.559, 9.233], [-8.312, -6.559, 9.233], [-4.616, -2.051, 9.813], [-8.31, -2.051, 9.813], [-6.465, -4.878, 10.318], [-2.772, -4.901, 10.292], [-6.466, -0.42, 10.83], [-2.773, -0.402, 10.747], [-6.466, -2.663, 11.15], [-2.773, -2.676, 11.066], [-4.63, -6.184, 11.482], [-8.304, -6.184, 11.482], [-4.617, -3.924, 11.755], [-8.318, -3.924, 11.754], [-4.523, -1.373, 12.201], [-1.023, -1.374, 12.201], [-6.468, -5.72, 12.778], [-10.161, -5.558, 12.733], [-6.471, -3.31, 13.34], [-2.776, -3.098, 13.284], [-6.469, -0.97, 13.486], [-2.776, -0.884, 13.995], [-4.545, -4.396, 14.076], [-8.395, -4.396, 14.076], [-4.535, -6.659, 14.088], [-8.402, -6.66, 14.088], [-4.678, -2.135, 14.459], [-8.264, -2.135, 14.46], [-13.862, -10.171, 15.968], [-12.646, -7.774, 16.261], [-15.096, -12.552, 16.194], [-11.363, -10.401, 16.283], [-10.167, -7.93, 15.943], [-12.629, -12.554, 16.191], [-16.363, -10.399, 16.282], [-15.078, -7.776, 16.263], [-17.554, -12.565, 15.443], [-15.066, -11.115, 18.199], [-13.863, -8.799, 18.178], [-16.342, -13.406, 18.208], [-12.662, -11.116, 18.198], [-11.391, -8.777, 18.155], [-13.863, -13.485, 18.146], [-17.557, -11.174, 18.231], [-16.335, -8.777, 18.156], [-18.771, -13.405, 18.207], [-16.321, -11.997, 20.198], [-15.09, -9.665, 20.198], [-13.859, -7.333, 20.198], [-13.859, -11.997, 20.198], [-12.628, -9.665, 20.198], [-11.396, -7.333, 20.198], [-11.396, -11.997, 20.198], [-10.165, -9.665, 20.198], [-8.934, -7.333, 20.198], [-13.859, -10.442, 22.254], [-12.628, -8.11, 22.254], [-15.09, -12.775, 22.254], [-11.396, -10.442, 22.254], [-10.165, -8.11, 22.254], [-12.628, -12.775, 22.254], [-16.321, -10.442, 22.254], [-15.09, -8.11, 22.254], [-17.552, -12.775, 22.254]]}, "run_times": ["search of a film's placings with PET-MAD (84 atoms): 51 s on 16 vCPUs (AMD EPYC).", "r²SCAN+rVV10 relaxation of a slab, 5 runs (36 to 84 atoms): 34 to 640 s each on 16 vCPUs (AMD EPYC, Intel Xeon)."]}